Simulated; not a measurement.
{"formula": "CsRb2Np3S8", "space_group": "R3m", "property": "Mössbauer parameters", "of": {"nucleus": "237Np"}, "method": {"name": "r²SCAN+rVV10", "program": "dft", "known_error": "In our tests its isomer shifts missed 6 measured ones by 6 mm/s on average, of a range of 92."}, "notes": ["The parameters are for atoms at rest. They are calculated with harder PAW data than usual. Velocities are for the γ ray of 59.54 keV. The coupling is eQVzz, for the ground level's tabulated quadrupole moment Q of +3886 mb (Stone, IAEA, INDC(NDS)-0833, 2021).", "The isomer shift is against NpAl₂, from the density at the nucleus by a straight line that is fitted to the measured shifts of 6 sites. So few sites, of which only one is in a metal, make the known error itself unsure. The one of Np(VI) was missed by 16 mm/s when it was left out of the fit. We haven't compared this nucleus's calculated couplings with measured ones.", "Spin–orbit coupling is left out, which can move the gradients at and beside Np. In our tests it moved some heavy elements' by next to nothing, and Bi's in Bi₂Se₃ by over half.", "The gradients are those of the magnetic state, whose order, uneven filling of the orbitals or slight distortion can give a site a gradient or an asymmetry that the structure's symmetry forbids.", "A range runs over a site's atoms, which the magnetic state makes differ.", "The remaining notes are on the crystal's structure and ground state.", "A partly filled 5f shell has several states in r²SCAN, and a calculation can end in one that is up to 0.1 eV per atom above the lowest, with another gap and another ranking of the magnetic orders.", "The ground state's moments on neptunium are the spins alone, without the orbital moments that spin–orbit coupling brings. The real moments on neptunium, and their order, may be quite different, or they may vanish.", "r²SCAN puts the filled 5f levels of neptunium too high and the empty ones too low, so the real gap may be much wider than r²SCAN's.", "r²SCAN+rVV10 can choose the wrong magnetic order, or give one to a crystal that really has none."], "caution": "The crystal's structure or ground state is in some doubt; see the notes after the results.", "structure": {"cell": {"a": 8.191, "c": 23.92}, "sites": [["Cs", "3a", 0, 0, 0], ["Rb", "3a", 0, 0, 0.2718], ["Rb", "3a", 0, 0, 0.638], ["Np", "9b", 0.1662, 0.8338, 0.4712], ["S", "3a", 0, 0, 0.4106], ["S", "3a", 0, 0, 0.8623], ["S", "9b", 0.1481, 0.8519, 0.7468], ["S", "9b", 0.1842, 0.8158, 0.1965]], "relaxed_in": "r²SCAN+rVV10", "starting_structure": "a calculated one from the Alexandria database"}, "values": {"sites": {"Np": {"isomer_shift_mm_per_s": {"from": -17, "to": -2}, "quadrupole_coupling_mm_per_s": null}}}, "ground_state": {"method": "r²SCAN+rVV10", "program": "dft", "energy_above_hull_meV_per_atom": 108, "magnetic_order": "ferrimagnetic"}, "notes_on_the_results": {"notes": ["At Np the calculation gives a quadrupole coupling eQVzz of −41.95 to +45.61 mm/s, from Vzz = −21.4 to +23.3 and η = 0.71 to 0.95, with Vzz in 10²¹ V/m².", "No quadrupole coupling is given as a value, since the f shell may be partly filled, and this calculation can't be relied on for which of its orbitals are filled.", "No hyperfine field is given, since at Np it usually comes mostly from the 5f electrons' orbital moment, which needs spin–orbit coupling.", "The remaining notes are on the crystal's structure and ground state.", "In its magnetic order, a distortion shifts atoms by up to 0.08 Å, which is averaged out in the structure that is given."]}, "run_times": {"this_property": ["r²SCAN+rVV10 single point with electric field gradients, with its SCF unconverged (28 atoms, 48 k-points, spin-polarised, 800 eV cutoff): 52 min on 32 vCPUs (Intel Xeon).", "r²SCAN+rVV10 single point with electric field gradients (28 atoms, 48 k-points, spin-polarised, 800 eV cutoff): 92 min on 32 vCPUs (Intel Xeon).", "Together these used 77 vCPU-hours."]}}